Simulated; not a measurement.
{"material": "amorphous Dy₀.₈Al₀.₂O₁.₅ on monolayer MoS₂", "family": "amorphous insulators on monolayer channels", "design": {"channel": "MoS2", "host": "Dy", "guest": "Al", "share": 0.2, "nitrogen": 0}, "what": "one periodic stack of amorphous Dy₀.₈Al₀.₂O₁.₅ and monolayer MoS₂, with two interfaces", "formula": "Al9Dy35Mo12H8O70S24", "method": "A stack is periodic, with one perfect trigonal prismatic sheet of 12 formula units between the two faces of a film of the insulator. The film was melted and quenched alone by the learned potential PET-MAD, with every mass set to 25 u, and four hydrogens on each face, which extra anions balance (two H₂O in an oxide). Restraints kept it within 21 Å, the anions apart, and each hydrogen on an anion near its face. That potential, with D3's dispersion, laid the sheet on the film and set the stack's height. Then r²SCAN+rVV10 relaxed its atoms for up to about eight steps at Γ, and r²SCAN at one other k-point lined up the sheet and the film's middle by the potentials at their atoms. The insulator's edges are medians over 6 cells of the glass alone, which PET-MAD quenched and r²SCAN relaxed. They are from PBE0 with 1/ε∞ of exact exchange, in one snapshot of PET-MAD's zero-point and 300 K vibrations. The sheet is cut from the 2H crystal, as r²SCAN+rVV10 relaxes that. Its edges are the free sheet's in HSE06, each moved as spin–orbit coupling moves r²SCAN's. The code is our DFT code, but for the crystal, the spin–orbit shifts and the glass's ε∞, which are VASP's.", "check_against_measurements": {"summary": "This method failed its check, against 20 barriers for holes by photoemission on MoS₂ and WS₂ of one or more layers. A change of insulator was 1.31 eV off (root mean square), where 0.5 was allowed and predicting no change gives 1.28. The values were 1.0 eV off, and the worst, one each of TiO₂ and ZnO, 2.5 eV. Three changes of channel on silica were 0.95 eV off, against 0.57. Six conduction edges by internal photoemission were from 0.4 eV too low to 1.4 eV too high. These figures are from before hydrogen was tethered to the anions in the melt. The channel's gap, which the barrier for electrons subtracts, is unchecked, as are the density, the permittivity and the bonds.", "properties": {}}, "known_limit": "Where our DFT code holds a lanthanide's 4f shell in the core, it uses pslibrary's PAW files with an added f projector. That projector was set by agreement with VASP, so a repeat in VASP isn't wholly independent.", "caveats": ["The barriers rest on the dipoles of the film's faces, which the potential and the assumed amount of hydrogen set, and the standard errors leave that out. The potential feels no long-range field, and nothing keeps a film unpolarised. So a stack's barriers are for the film's middle, between faces whose own can differ by 2 eV. An insulator that is grown on a sheet may meet it quite differently, and its screening of the sheet's gap isn't included.", "A stack has a gap if r²SCAN gives it over 0.3 eV at its one k-point. The others are averaged in, and the mean is unsound if they are the majority.", "The learned potential treated Dy as Y. DFT has Dy with its 4f shell in the core, so the edges leave out any 4f levels.", "By our own rule, a cell is partly crystallised if its cations' strongest Bragg peak is over half a perfect crystal's. Glassy ones have 0.15 to 0.4 of it, and some lie between.", "The hybrid's gaps of these glasses can miss those of real films by about 2 eV either way. Silica's is 9.9 eV against a measured 8.9 (Afanas'ev and Stesmans, 2000).", "The quick quench leaves defects in some films, such as molecules of water, or silicon with under four anions."], "this_stack": {"electron_barrier_ev": 2.905, "hole_barrier_ev": 0.738, "r2scan_gap_at_one_k_point_ev": 1.435}, "mean_of_all_stacks": {"electron_barrier_ev": 3.401, "hole_barrier_ev": 0.244, "percent_with_a_gap": 100.0}, "partly_crystallised": false, "strongest_bragg_peak_of_the_cations": 0.307, "closest_pair_across_without_hydrogen": {"atoms": "S–O", "angstrom": 2.62}, "hydrogens_on_no_anion": 0, "oxygens_with_two_or_more_hydrogens": 0, "quench_ps": 15.0, "structure_from_learned_potential": {"lattice_angstrom": [[11.0, 0.0, 0.0], [-5.5, 9.526, 0.0], [0.0, 0.0, 23.359]], "sites_fractional": [["Mo", 0.1765, 0.6694, 0.0617], ["S", 0.8494, 0.3405, 0.9951], ["S", 0.8416, 0.3353, 0.1277], ["Mo", 0.3417, 0.0025, 0.0592], ["S", 0.0115, 0.6704, 0.9945], ["S", 0.0101, 0.6716, 0.1279], ["Mo", 0.1782, 0.1716, 0.0606], ["S", 0.8435, 0.8369, 0.9936], ["S", 0.8437, 0.8381, 0.1274], ["Mo", 0.3438, 0.5037, 0.0609], ["S", 0.0116, 0.1715, 0.995], ["S", 0.0106, 0.1693, 0.1277], ["Mo", 0.511, 0.8367, 0.0603], ["S", 0.1772, 0.5035, 0.9947], ["S", 0.1786, 0.5046, 0.1286], ["Mo", 0.5097, 0.3408, 0.0586], ["S", 0.176, 0.0047, 0.9934], ["S", 0.1779, 0.0047, 0.1267], ["Mo", 0.6776, 0.6707, 0.0608], ["S", 0.3415, 0.3383, 0.9926], ["S", 0.3446, 0.3375, 0.1269], ["Mo", 0.8433, 0.0035, 0.0604], ["S", 0.5107, 0.6696, 0.9943], ["S", 0.5109, 0.6711, 0.1275], ["Mo", 0.6781, 0.1707, 0.0589], ["S", 0.343, 0.8328, 0.9955], ["S", 0.3451, 0.8396, 0.1273], ["Mo", 0.8445, 0.5044, 0.0612], ["S", 0.5095, 0.1713, 0.9925], ["S", 0.5092, 0.1737, 0.1221], ["Mo", 0.0101, 0.8373, 0.0604], ["S", 0.6803, 0.5066, 0.9941], ["S", 0.6759, 0.5033, 0.1268], ["Mo", 0.012, 0.3377, 0.0621], ["S", 0.6776, 0.0033, 0.9927], ["S", 0.6758, 0.0043, 0.1253], ["O", 0.188, 0.9008, 0.7727], ["O", 0.1827, 0.5963, 0.5039], ["O", 0.2926, 0.9153, 0.5192], ["O", 0.9496, 0.3225, 0.4374], ["O", 0.6201, 0.1214, 0.3375], ["Al", 0.8365, 0.8782, 0.5523], ["Dy", 0.2989, 0.0789, 0.4336], ["O", 0.8469, 0.5274, 0.5188], ["O", 0.1201, 0.3664, 0.7317], ["O", 0.794, 0.4886, 0.3896], ["O", 0.0551, 0.9627, 0.4347], ["O", 0.5148, 0.0718, 0.7507], ["O", 0.1442, 0.1713, 0.6171], ["Dy", 0.7013, 0.0754, 0.6181], ["O", 0.7531, 0.8988, 0.6157], ["Dy", 0.5279, 0.9961, 0.4909], ["O", 0.1449, 0.1761, 0.8055], ["Dy", 0.4148, 0.954, 0.3151], ["Dy", 0.2566, 0.7285, 0.5791], ["Al", 0.8056, 0.89, 0.6913], ["O", 0.5531, 0.7198, 0.6938], ["O", 0.2755, 0.0451, 0.3403], ["O", 0.2302, 0.2441, 0.4007], ["O", 0.5483, 0.0942, 0.2372], ["O", 0.77, 0.8056, 0.7725], ["Dy", 0.9643, 0.775, 0.7453], ["O", 0.4, 0.2508, 0.7794], ["O", 0.8239, 0.2717, 0.783], ["Dy", 0.661, 0.8674, 0.3817], ["O", 0.3282, 0.5998, 0.6222], ["O", 0.0663, 0.7263, 0.3976], ["Dy", 0.3216, 0.4653, 0.424], ["O", 0.7132, 0.043, 0.4408], ["Al", 0.7939, 0.1865, 0.8519], ["O", 0.6443, 0.4638, 0.7507], ["O", 0.937, 0.564, 0.7252], ["Al", 0.5043, 0.4303, 0.7985], ["O", 0.3897, 0.3974, 0.6758], ["Al", 0.6629, 0.2442, 0.2817], ["O", 0.8345, 0.7431, 0.6683], ["O", 0.3271, 0.0966, 0.6696], ["Dy", 0.6052, 0.3412, 0.5317], ["O", 0.9272, 0.2495, 0.6072], ["O", 0.1957, 0.3688, 0.2728], ["O", 0.4965, 0.8063, 0.3156], ["O", 0.9207, 0.0532, 0.5293], ["O", 0.4741, 0.7101, 0.439], ["O", 0.8494, 0.341, 0.2958], ["Dy", 0.3045, 0.2546, 0.3067], ["O", 0.9511, 0.1983, 0.8691], ["Dy", 0.253, 0.7264, 0.4309], ["Dy", 0.7364, 0.255, 0.4059], ["O", 0.1393, 0.3216, 0.5237], ["Dy", 0.1746, 0.7222, 0.8297], ["O", 0.7184, 0.2803, 0.8792], ["Dy", 0.8954, 0.7162, 0.4546], ["O", 0.5071, 0.8058, 0.5437], ["Al", 0.5184, 0.7519, 0.618], ["O", 0.958, 0.6885, 0.8314], ["O", 0.0573, 0.5025, 0.8417], ["O", 0.5608, 0.6233, 0.5865], ["Dy", 0.6723, 0.5408, 0.3338], ["Dy", 0.6214, 0.5663, 0.6696], ["Dy", 0.2621, 0.0692, 0.835], ["O", 0.6129, 0.4635, 0.8592], ["O", 0.4629, 0.4908, 0.494], ["O", 0.4143, 0.527, 0.7978], ["Dy", 0.9854, 0.4178, 0.5246], ["Dy", 0.9221, 0.0174, 0.814], ["Dy", 0.5349, 0.2576, 0.6985], ["O", 0.5692, 0.3364, 0.2884], ["O", 0.204, 0.5567, 0.3693], ["O", 0.3756, 0.2231, 0.5486], ["Al", 0.0296, 0.1913, 0.5737], ["O", 0.2009, 0.708, 0.2759], ["Dy", 0.2096, 0.013, 0.5852], ["Dy", 0.9156, 0.6397, 0.6067], ["O", 0.8982, 0.045, 0.3559], ["Dy", 0.3408, 0.3974, 0.5758], ["Dy", 0.3295, 0.5902, 0.2931], ["O", 0.969, 0.8312, 0.5548], ["O", 0.0957, 0.0844, 0.2759], ["O", 0.7197, 0.2255, 0.6829], ["O", 0.7299, 0.9964, 0.7148], ["O", 0.6944, 0.0146, 0.8238], ["O", 0.3187, 0.9208, 0.8765], ["Dy", 0.9947, 0.5516, 0.3363], ["Dy", 0.9838, 0.1355, 0.44], ["Dy", 0.0161, 0.9196, 0.3396], ["O", 0.3336, 0.7334, 0.7634], ["O", 0.8969, 0.6714, 0.2867], ["Dy", 0.1405, 0.369, 0.8294], ["Dy", 0.8224, 0.4725, 0.8141], ["Al", 0.5486, 0.6811, 0.5065], ["O", 0.0357, 0.5335, 0.6098], ["O", 0.3965, 0.9391, 0.4099], ["Dy", 0.1989, 0.1913, 0.7102], ["O", 0.6521, 0.1733, 0.5501], ["Al", 0.6915, 0.1175, 0.7477], ["Dy", 0.9488, 0.3891, 0.6861], ["Dy", 0.3338, 0.9075, 0.704], ["O", 0.9842, 0.9973, 0.7185], ["O", 0.7965, 0.0543, 0.2283], ["O", 0.7335, 0.7716, 0.4954], ["O", 0.1561, 0.8162, 0.6372], ["O", 0.5413, 0.2108, 0.4522], ["O", 0.7842, 0.7515, 0.3766], ["Dy", 0.5718, 0.8036, 0.7807], ["Dy", 0.3211, 0.5504, 0.7114], ["O", 0.4714, 0.8888, 0.6387], ["O", 0.4457, 0.4966, 0.3425], ["Dy", 0.9712, 0.1873, 0.2793], ["O", 0.6713, 0.4284, 0.6231], ["O", 0.0331, 0.9401, 0.8655], ["H", 0.6999, 0.0272, 0.2351], ["H", 0.9052, 0.6713, 0.2456], ["H", 0.5174, 0.1076, 0.2004], ["H", 0.1756, 0.7219, 0.2379], ["H", 0.3654, 0.9306, 0.9124], ["H", 0.6031, 0.4901, 0.8972], ["H", 0.6647, 0.2659, 0.9134], ["H", 0.9945, 0.8371, 0.8652]]}, "structure_after_r2scan": {"lattice_angstrom": [[11.0, 0.0, 0.0], [-5.5, 9.526, 0.0], [0.0, 0.0, 23.359]], "sites_fractional": [["Mo", 0.2239, 0.7353, 0.065], ["S", 0.8952, 0.4052, 0.9978], ["S", 0.8912, 0.4035, 0.1316], ["Mo", 0.3918, 0.0711, 0.0651], ["S", 0.059, 0.7372, 0.9974], ["S", 0.0578, 0.7371, 0.1318], ["Mo", 0.2255, 0.2373, 0.0659], ["S", 0.8916, 0.9038, 0.9978], ["S", 0.8934, 0.9057, 0.1319], ["Mo", 0.3925, 0.5711, 0.0657], ["S", 0.0605, 0.2381, 0.9985], ["S", 0.057, 0.2355, 0.1326], ["Mo", 0.5612, 0.9051, 0.0656], ["S", 0.2257, 0.5695, 0.9983], ["S", 0.2252, 0.5702, 0.1327], ["Mo", 0.5586, 0.4051, 0.0647], ["S", 0.2262, 0.0723, 0.9978], ["S", 0.2251, 0.0698, 0.1323], ["Mo", 0.7266, 0.7384, 0.0654], ["S", 0.3908, 0.4045, 0.9985], ["S", 0.3928, 0.4043, 0.1327], ["Mo", 0.8919, 0.0707, 0.0645], ["S", 0.5594, 0.7376, 0.9987], ["S", 0.5606, 0.7386, 0.1329], ["Mo", 0.7259, 0.2379, 0.0632], ["S", 0.3939, 0.9032, 0.0006], ["S", 0.3902, 0.9014, 0.1313], ["Mo", 0.8925, 0.5706, 0.0645], ["S", 0.557, 0.2374, 0.9976], ["S", 0.5606, 0.2398, 0.1306], ["Mo", 0.0588, 0.9043, 0.0644], ["S", 0.7257, 0.5717, 0.9979], ["S", 0.7261, 0.5708, 0.1319], ["Mo", 0.0591, 0.4035, 0.0656], ["S", 0.7255, 0.0702, 0.9968], ["S", 0.7271, 0.0739, 0.1306], ["O", 0.1957, 0.9045, 0.7709], ["O", 0.1386, 0.5756, 0.5027], ["O", 0.2656, 0.9078, 0.5228], ["O", 0.9236, 0.2923, 0.4312], ["O", 0.6009, 0.0836, 0.3389], ["Al", 0.8345, 0.8746, 0.5468], ["Dy", 0.2632, 0.02, 0.4313], ["O", 0.8161, 0.5057, 0.516], ["O", 0.1118, 0.3572, 0.7281], ["O", 0.7626, 0.43, 0.3908], ["O", 0.0264, 0.9217, 0.4291], ["O", 0.5216, 0.0598, 0.7436], ["O", 0.14, 0.1752, 0.6164], ["Dy", 0.7068, 0.0804, 0.6115], ["O", 0.7709, 0.9161, 0.6103], ["Dy", 0.4942, 0.9731, 0.5005], ["O", 0.1375, 0.1693, 0.8044], ["Dy", 0.3973, 0.9115, 0.3185], ["Dy", 0.2085, 0.7064, 0.5757], ["Al", 0.8101, 0.8983, 0.6866], ["O", 0.531, 0.7275, 0.6888], ["O", 0.2472, 0.9912, 0.3378], ["O", 0.2087, 0.1965, 0.3989], ["O", 0.534, 0.0542, 0.2369], ["O", 0.7496, 0.8097, 0.764], ["Dy", 0.9848, 0.7793, 0.7292], ["O", 0.3877, 0.2294, 0.7715], ["O", 0.833, 0.2788, 0.7768], ["Dy", 0.6426, 0.8259, 0.3905], ["O", 0.293, 0.6072, 0.6303], ["O", 0.0487, 0.6768, 0.4019], ["Dy", 0.3181, 0.4157, 0.4304], ["O", 0.6699, 0.9958, 0.4474], ["Al", 0.8008, 0.1985, 0.8475], ["O", 0.6288, 0.4567, 0.7524], ["O", 0.9189, 0.5524, 0.7154], ["Al", 0.4797, 0.4023, 0.7981], ["O", 0.3834, 0.3988, 0.6782], ["Al", 0.6467, 0.2052, 0.2825], ["O", 0.8239, 0.7435, 0.664], ["O", 0.316, 0.0875, 0.6697], ["Dy", 0.5837, 0.3302, 0.5234], ["O", 0.931, 0.251, 0.5963], ["O", 0.1751, 0.3224, 0.2733], ["O", 0.4703, 0.7596, 0.3262], ["O", 0.9414, 0.0477, 0.5223], ["O", 0.4504, 0.6527, 0.4405], ["O", 0.8337, 0.2947, 0.2896], ["Dy", 0.2827, 0.2075, 0.3069], ["O", 0.9497, 0.1966, 0.8678], ["Dy", 0.2498, 0.6785, 0.4293], ["Dy", 0.6958, 0.199, 0.4136], ["O", 0.1596, 0.3182, 0.5155], ["Dy", 0.1715, 0.7256, 0.8281], ["O", 0.7387, 0.3012, 0.8785], ["Dy", 0.8846, 0.6928, 0.4539], ["O", 0.4526, 0.7646, 0.5374], ["Al", 0.4766, 0.7408, 0.6145], ["O", 0.9571, 0.6938, 0.818], ["O", 0.0516, 0.504, 0.8352], ["O", 0.5316, 0.6184, 0.5891], ["Dy", 0.6551, 0.496, 0.3347], ["Dy", 0.6105, 0.5789, 0.6771], ["Dy", 0.2553, 0.0656, 0.8341], ["O", 0.5486, 0.3915, 0.8656], ["O", 0.4766, 0.4639, 0.4995], ["O", 0.3781, 0.4859, 0.8], ["Dy", 0.9414, 0.3927, 0.5189], ["Dy", 0.9151, 0.008, 0.8127], ["Dy", 0.5265, 0.2591, 0.69], ["O", 0.5504, 0.2947, 0.2862], ["O", 0.1872, 0.4933, 0.3764], ["O", 0.3783, 0.2101, 0.563], ["Al", 0.0379, 0.1944, 0.5651], ["O", 0.1813, 0.6552, 0.2865], ["Dy", 0.1919, 0.0048, 0.5886], ["Dy", 0.8692, 0.6113, 0.6025], ["O", 0.8717, 0.0056, 0.3562], ["Dy", 0.3433, 0.382, 0.5807], ["Dy", 0.3099, 0.5397, 0.3003], ["O", 0.9499, 0.806, 0.5503], ["O", 0.0709, 0.0409, 0.2754], ["O", 0.7213, 0.2366, 0.6747], ["O", 0.7389, 0.0122, 0.7069], ["O", 0.7011, 0.0273, 0.8208], ["O", 0.3069, 0.9155, 0.8798], ["Dy", 0.9697, 0.4866, 0.3485], ["Dy", 0.9846, 0.1151, 0.4323], ["Dy", 0.989, 0.8706, 0.3355], ["O", 0.3273, 0.7344, 0.7635], ["O", 0.8819, 0.6232, 0.2922], ["Dy", 0.1331, 0.3642, 0.8246], ["Dy", 0.8267, 0.477, 0.803], ["Al", 0.5316, 0.6559, 0.5098], ["O", 0.0014, 0.5217, 0.6027], ["O", 0.3766, 0.8999, 0.4145], ["Dy", 0.195, 0.1906, 0.7108], ["O", 0.6723, 0.1829, 0.5369], ["Al", 0.7022, 0.1343, 0.7391], ["Dy", 0.9527, 0.389, 0.678], ["Dy", 0.3327, 0.9049, 0.6988], ["O", 0.9847, 0.9922, 0.7172], ["O", 0.7809, 0.9889, 0.2269], ["O", 0.7144, 0.7637, 0.4944], ["O", 0.1316, 0.8074, 0.6449], ["O", 0.4955, 0.1725, 0.4535], ["O", 0.7639, 0.7079, 0.3777], ["Dy", 0.5702, 0.8423, 0.7703], ["Dy", 0.3124, 0.5484, 0.716], ["O", 0.4746, 0.9083, 0.6255], ["O", 0.4272, 0.4444, 0.3446], ["Dy", 0.9471, 0.145, 0.2797], ["O", 0.6422, 0.4341, 0.6214], ["O", 0.0281, 0.9336, 0.8653], ["H", 0.688, 0.9739, 0.2344], ["H", 0.8919, 0.6121, 0.2518], ["H", 0.4898, 0.0754, 0.2061], ["H", 0.1433, 0.6681, 0.2513], ["H", 0.3542, 0.9244, 0.9156], ["H", 0.5584, 0.4536, 0.8964], ["H", 0.6449, 0.2843, 0.8859], ["H", 0.9888, 0.8321, 0.858]]}, "definitions": "The barrier for holes is the channel's valence edge less the insulator's, and that for electrons is the insulator's conduction edge less the channel's. By our own rule, the glass's valence edge passes over one filled level for every 20 anions, which in oxides usually puts it 0.2 to 0.7 eV under the highest, and with nitrogen can put it further. Its conduction edge passes over up to as many empty levels that are spread over fewer than ten atoms.", "run_times": ["r²SCAN and HSE06 on the channel in our DFT code, 2 runs (3 to 12 atoms): 8 to 30 s each on 16 vCPUs (AMD EPYC, Intel Xeon).", "melt, quench and vibrations of the glass with PET-MAD, 6 runs (100 atoms): 2,158 to 2,478 s each on 4 vCPUs (AMD EPYC).", "r²SCAN relaxation of the glass in our DFT code, 6 runs (100 atoms): 211 to 619 s each on 16 vCPUs (AMD EPYC).", "levels of the glass in our DFT code, once with HSE06 and twice with dielectric-dependent PBE0, 6 runs (100 atoms): 226 to 355 s each on 16 vCPUs (AMD EPYC, Intel Xeon).", "melt and quench of the film with PET-MAD, 16 runs (122 atoms): 1,691 to 2,180 s each on 4 vCPUs (AMD EPYC).", "relaxation of the sheet on the film with PET-MAD and D3, 16 runs (158 atoms): 403 to 738 s each on 4 vCPUs (AMD EPYC).", "r²SCAN+rVV10 relaxation of the stack in our DFT code, 15 runs (158 atoms): 76 to 154 s each on 16 vCPUs (AMD EPYC, Intel Xeon).", "r²SCAN+rVV10 relaxation of the stack in our DFT code, with no result as it stopped with an error, 2 runs: 87 to 173 s each on 16 vCPUs (AMD EPYC)."]}